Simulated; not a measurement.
{"formula": "CaCuSeF", "space_group": "P4/nmm", "property": "vacancy", "of": {"defect": "Cu vacancy", "charge": 0}, "method": {"name": "r²SCAN supercell, relaxed in a fixed cell", "program": "dft", "known_error": "In 25 pure metals the vacancy's energy was 0.3 eV from the measured one on average and up to 1.1 eV off, and five vacancies other than O's in compounds with a gap were 0.2 to 1.1 eV too low; no alloy or metallic compound was checked, and of magnetic compounds only two oxides, whose O vacancies were 0.3 and 0.9 eV too high."}, "notes": ["It is in a supercell of 64 atoms that repeats every 11.0 Å.", "This functional tends to spread holes that may really be localised, with a distortion and a deep level, and no starting structure was made to localise a single one.", "Only the neutral defect was calculated, though in a crystal with a gap a charged one may cost less.", "The remaining notes are on the crystal's structure and ground state.", "r²SCAN puts Cu's and Ag's filled d levels too high, so such a compound's gap is typically 0.6 to 1.1 eV too narrow, and can close."], "caution": "Some of these results are doubtful; see the notes after them.", "values": {"formation_energy_with_its_atom_put_in_its_element_eV": 0.06, "the_same_with_no_atom_moved_eV": 0.17, "element_as": "fcc Cu (space group Fm-3m)", "change_of_net_moment_muB": null}, "structure": {"origin_choice": 2, "cell": {"a": 3.885, "c": 8.652}, "sites": [["Ca", "2c", 0.25, 0.25, 0.3488], ["Cu", "2a", 0.75, 0.25, 0], ["Se", "2c", 0.25, 0.25, 0.8177], ["F", "2b", 0.75, 0.25, 0.5]], "relaxed_in": "r²SCAN", "starting_structure": "a calculated one, made by putting other elements into a structure from the Materials Project or the Crystallography Open Database and relaxing it with the learned potential PET-OMat"}, "ground_state": {"method": "r²SCAN", "program": "dft", "energy_above_hull_meV_per_atom": 11, "magnetic_order": "none"}, "notes_on_the_results": {"notes": ["Relaxing moves the nearest atoms: 4 Se by 0.01 Å inwards; 4 Cu by 0.05 Å inwards.", "It has no moment in this cell, where both spins share an odd number of electrons equally, though a lone vacancy would have at least one unpaired. The crystal's gap in r²SCAN is 1.82 eV, and the vacancy leaves 1.0 holes in the valence band or near it.", "A learned potential (PET-OMat) gave DFT its first guess, and found no other low minimum by pushing the atoms around this vacancy.", "The crystal lies above a mixture that has elemental Cu, so Cu's chemical potential in it may be above the element's, which would raise the energy by as much."]}, "run_times": {"this_property": ["The learned potential PET-OMat, relaxations of a supercell with a vacancy (63 atoms, 1 defect position): 76 s on 16 vCPUs (AMD EPYC).", "r²SCAN relaxation in a fixed cell, 2 runs (2×2×2 k-mesh, 4 steps): 17 s (63 atoms) and 22 s (64 atoms) on 16 vCPUs (AMD EPYC).", "r²SCAN single point, 3 runs (63 atoms): from 22 s (16 k-points) to 28 s (2×2×2 k-mesh, spin-polarised) on 16 vCPUs (AMD EPYC), summing to 76 s.", "r²SCAN single point, 3 runs: from 7 s (8 atoms, 128 k-points) to 33 s (63 atoms, 2×2×2 k-mesh) on 4 vCPUs (AMD EPYC), summing to 47 s.", "Together these used 54 vCPU-minutes.", "Its runs, timed or not, include those on the perfect crystal, but not any shared ones behind its element's energy."]}}